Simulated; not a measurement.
{"step": "MoNI2* + H* → MoNI* + HI*", "face": "β-Mo₂N(001)", "about": "Part of a network of reactions for the thermal atomic layer deposition of Mo2N on itself. The slab was cut from the crystal at rev-vdW-DF2's lattice (a = 4.244, c = 7.987 Å), and is 10.3 Å thick, with its lowest 67% of atoms held and Mo and N outermost. In rev-vdW-DF2 it had the lowest surface energy of 12 endings with the film's own formula, of 8 low-index faces that aren't polar, each in its smallest cell. In rev-vdW-DF2's tests of this slab with Cl, CO and an adatom, a finer k-mesh than the energies' moved an energy of adsorption by up to 0.03 eV (1.3%), a wider cell (where the site was the same) by 0.01 eV (0.4%), and more held layers by 0.01 eV (0.6%), where the percentages are of those energies' mean size. In rev-vdW-DF2 3.5% of the bulk crystal's phonon modes are imaginary, down to 125i cm⁻¹, so it may distort, though this slab didn't. By that functional's static energies this ending would take up more N wherever the film is stable, so a lone fragment here binds to a face that would probably be partly covered. Vibrations are taken on a rigid slab, so by the reduced mass the stretch of a bond to one of its N, other than H's, can be a quarter or more too low. The film is taken to be this form of the crystal, though it may grow in another, or be amorphous.", "method": "Plane-wave PAW DFT in our DFT code. rev-vdW-DF2 made the structures and vibrations, from starts that learned potentials proposed, and r²SCAN+rVV10, optB88-vdW and RPBE are single points on those structures. optB88-vdW is close kin to rev-vdW-DF2, so their agreement shows little, and RPBE has no dispersion, so it binds large fragments too weakly. A star marks what is adsorbed. Each fragment is alone in its cell on a clean face, where a film that grows is crowded and rough. Energies are electronic, with no zero-point energy unless they say so. The slab is Mo72N36, with its lowest 72 atoms held, in a cell of 1.08 nm² by 30 Å, with a dipole correction. Its k-mesh is 2×2 shifted for structures and 3×3 shifted for energies, which are extrapolated from a Gaussian smearing of 0.2 eV. Each energy had a search for lower electronic states. rev-vdW-DF2's also tested for a magnet, and the other methods have spin only where it found one. Wavenumbers are with the slab held still, so by the reduced mass the stretch of a bond to one of its atoms is too low, by up to about half where that atom is much the lighter. Reactants and products are each at their lowest found, and apart, from runs that aren't among those timed here. Atoms count as bonded within 1.22 times the sum of their covalent radii plus 0.1 Å, and hollows of different stacking aren't told apart.", "search": "The learned potential PET-MAD began 36 scans and 80 guesses with the bonds half made, and refined the lowest. Another learned potential climbed from 32 copies of the lowest tops. DFT tried 2 of the lowest paths, and a lower one may exist. Moves between sites and conformers are taken to be faster than the step. One calculator jumped between all these structures, which is the likely cause of any warning on its trajectory's energy.", "known_errors": ["Against 15 barriers of small molecules on Ru, Rh, Ir and NiAl, derived from measurements (three are those of functionals that match molecular beams, one of them RPBE), the mean absolute error was 0.41 eV (46% of the mean size) in rev-vdW-DF2, 0.50 (55%) in r²SCAN+rVV10, 0.35 (39%) in optB88-vdW and 0.16 (18%) in RPBE. On average rev-vdW-DF2 put the 7 from the gas 0.56 eV (77%) too low, the 5 splittings on the surface 0.29 eV (31%) too low and the 3 recombinations 0.28 eV (22%) too high. In rev-vdW-DF2, 29 differences between them of over 0.2 eV (0.87 on average) were 58% off, and 86% had the right sign. So rev-vdW-DF2 missed our pass mark (0.2 eV and 25%, with differences under 50% off and 85% right in sign). RPBE met it. Trends between faces are barely tested. No measured case had a halogen, a precursor or a large ligand, or was on Mo or a silicide.", "In all 26 whole reactions that were checked against tabulated enthalpies (of metal halides, carbonyls and RuO₄), all four methods put the way from the gaseous precursor to the film too far uphill, by a mean 1.6 to 1.9 eV a molecule (47% to 57% of the mean size). Their spread doesn't show this error, and how it's shared among the steps is unknown.", "A random 162 steps were searched again on PET-MAD alone, about three times as hard and from another seed. In rev-vdW-DF2 its top was over 0.1 eV lower (about 14% of a typical barrier) in 24, and that much higher in 11. Only 10 of the lower ones were converged saddles that lead to the products, and those were at most 0.5 eV lower.", "As a test of the program alone, VASP made r²SCAN+rVV10 single points on the same structures for 1099 steps of smaller fragments without spin. Its barriers differed from our DFT code's by a mean 0.004 eV (0.6% of their mean size), and by at most 0.03."], "outcome": "On the lowest proposed path DFT couldn't converge this step's saddle, so the barrier is only an estimate, which may be too high or too low. The top is no stationary point: DFT relaxed it with its reacting coordinates held where PET-MAD's path was highest, and with springs on any other bond within the adsorbate that was about to part. ", "reaction_energy_eV": {"rev-vdW-DF2": 1.79, "r²SCAN+rVV10": 1.96, "optB88-vdW": 1.76, "RPBE": 1.4, "range": "0.56 eV, 32% of their mean size (0.20 eV without RPBE)", "signs": "agree"}, "in_rev-vdW-DF2": {"apart": {"MoNI2*": "Mo to 4 Mo; I to 2 Mo (×2); N to 2 Mo", "H*": "H to 4 Mo", "MoNI*": "Mo to 4 Mo; I to 1 Mo; N to 1 Mo", "HI*": "I to 2 Mo"}, "at_the_top": {"bonds_to_the_slab_Å": {"Mo1–Mo(s)": [2.46, 2.54, 3.01, 3.1], "I2–Mo(s)": [2.89, 2.93], "I3–Mo(s)": [2.87, 3.18], "N4–Mo(s)": [2.09, 2.12], "H5–Mo(s)": [1.89]}, "own_bonds_Å": {"Mo1–I3": 2.92, "Mo1–N4": 1.81, "I2–H5": 1.78}, "bader_charge_e": -1.19, "bader_charges_e": {"Mo1": 0.73, "I2": -0.12, "I3": -0.44, "N4": -1.14, "H5": -0.21}, "work_function_eV": {"clean": 4.15, "with_it": 4.08}, "d_band_centre_of_the_bonded_atoms_when_clean_eV": -0.29, "largest_move_of_a_slab_atom_Å": 0.22, "wavenumbers_cm-1": "203i 17 35 46 74 106 112 131 168 180 314 412 752 916 1289", "structure_Å": "Mo1 0.00 0.00 1.53; I2 3.46 3.07 2.26; I3 2.05 -1.92 2.34; N4 -1.80 0.00 1.34; H5 4.37 1.68 1.63; Mo(s) 0.79 1.44 -0.31; Mo(s) -2.15 -1.38 -0.23; Mo(s) 0.81 -1.65 -0.22; Mo(s) -2.04 1.41 -0.18; Mo(s) 3.79 4.47 -0.29; Mo(s) 3.89 1.60 -0.20; Mo(s) 3.75 -1.52 -0.32"}}, "run_times": ["a search for a fragment's poses with the learned potential PET-MAD (112 atoms): 752 s on 16 vCPUs (Intel Xeon).", "a search for a step's saddles with the learned potential PET-MAD (113 atoms): 1,715 s on 16 vCPUs (Intel Xeon).", "rev-vdW-DF2 search for a saddle and its ends in our DFT code, with the learned potential PET-MAD choosing the steps (113 atoms): 1,997 s on 16 vCPUs (AMD EPYC).", "rev-vdW-DF2 relaxation of a slab in our DFT code (108 atoms): 56 s on 16 vCPUs (AMD EPYC).", "rev-vdW-DF2 single point on a slab in our DFT code, with a search for lower electronic states, 3 runs (108 to 113 atoms): 44 to 1,406 s each on 16 vCPUs (AMD EPYC, Intel Xeon).", "r²SCAN+rVV10 single point on a slab in our DFT code, with a search for lower electronic states, 2 runs (108 to 113 atoms): 206 to 717 s each on 16 vCPUs (AMD EPYC, Intel Xeon).", "optB88-vdW single point on a slab in our DFT code, with a search for lower electronic states, 2 runs (108 to 113 atoms): 107 to 122 s each on 16 vCPUs (Intel Xeon).", "RPBE single point on a slab in our DFT code, with a search for lower electronic states, 2 runs (108 to 113 atoms): 61 to 226 s each on 16 vCPUs (AMD EPYC, Intel Xeon).", "searches for saddles and their ends with a learned potential, and not DFT (113 atoms): 31 s on one shared H100.", "rev-vdW-DF2 force constants of an adsorbate by finite differences in our DFT code (113 atoms): 780 s on 16 vCPUs (AMD EPYC)."]}